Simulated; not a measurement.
{"formula": "Sc2Ir3Ga5", "space_group": "Cmc2_1", "property": "electric field gradients and quadrupole couplings", "method": {"name": "r²SCAN", "program": "dft", "known_error": "These runs use's own PAW data, which differ from the ground state's."}, "notes": ["The gradients are for atoms at rest. Vzz is the tensor's principal value of largest size. A coupling is the size of eQVzz/h, for the isotope's tabulated quadrupole moment Q (Stone, IAEA, INDC(NDS)-0833, 2021). A site's number counts its element's sites in the structure's order.", "Spin–orbit coupling is left out, which can move the gradients at and beside Ir. In our tests it moved some heavy elements' by next to nothing, and Bi's in Bi₂Se₃ by over half."], "caution": "Some of these results are doubtful; see the notes after them.", "values": {"sites": {"Sc1": {"Vzz_1e21_V_per_m2": 1.51, "asymmetry": 0.9, "isotope": "45Sc", "quadrupole_coupling_size_MHz": 8.05, "highest_NQR_line_MHz": 1.57}, "Sc2": {"Vzz_1e21_V_per_m2": 4.5, "asymmetry": 0.15, "isotope": "45Sc", "quadrupole_coupling_size_MHz": 23.9, "highest_NQR_line_MHz": 5.12}, "Ir1": {"Vzz_1e21_V_per_m2": 19.9, "asymmetry": 0.61, "Vzz_axis": "at 79° to its shortest bond (to Ga)", "isotope": "191Ir", "quadrupole_coupling_size_MHz": 392, "highest_NQR_line_MHz": 208}, "Ir2": {"Vzz_1e21_V_per_m2": -11.1, "asymmetry": 0.22, "Vzz_axis": "along a", "isotope": "191Ir", "quadrupole_coupling_size_MHz": 220, "highest_NQR_line_MHz": 111}, "Ir3": {"Vzz_1e21_V_per_m2": 13.4, "asymmetry": 0.12, "Vzz_axis": "at 53° to its shortest bond (to Ga)", "isotope": "191Ir", "quadrupole_coupling_size_MHz": 265, "highest_NQR_line_MHz": 133}, "Ga1": {"Vzz_1e21_V_per_m2": 8.83, "asymmetry": 0.52, "isotope": "69Ga", "quadrupole_coupling_size_MHz": 36.5, "highest_NQR_line_MHz": 19.0}, "Ga2": {"Vzz_1e21_V_per_m2": -4.24, "asymmetry": 0.89, "isotope": "69Ga", "quadrupole_coupling_size_MHz": 17.5, "highest_NQR_line_MHz": 9.86}, "Ga3": {"Vzz_1e21_V_per_m2": 6.31, "asymmetry": 0.36, "isotope": "69Ga", "quadrupole_coupling_size_MHz": 26.1, "highest_NQR_line_MHz": 13.3}, "Ga4": {"Vzz_1e21_V_per_m2": -7.05, "asymmetry": 0.42, "isotope": "69Ga", "quadrupole_coupling_size_MHz": 29.2, "highest_NQR_line_MHz": 15.0}, "Ga5": {"Vzz_1e21_V_per_m2": 5.19, "asymmetry": 0.21, "isotope": "69Ga", "quadrupole_coupling_size_MHz": 21.5, "highest_NQR_line_MHz": 10.8}}}, "structure": {"cell": {"a": 4.188, "b": 23.794, "c": 6.668}, "sites": [["Sc", "4a", 0, 0.0233, 0], ["Sc", "4a", 0, 0.3214, 0.0985], ["Ir", "4a", 0, 0.1097, 0.7511], ["Ir", "4a", 0, 0.2733, 0.615], ["Ir", "4a", 0, 0.4526, 0.779], ["Ga", "4a", 0, 0.0989, 0.3742], ["Ga", "4a", 0, 0.2053, 0.9083], ["Ga", "4a", 0, 0.2088, 0.316], ["Ga", "4a", 0, 0.3766, 0.5134], ["Ga", "4a", 0, 0.4475, 0.1651]], "relaxed_in": "r²SCAN", "starting_structure": "a calculated one from the Alexandria database"}, "ground_state": {"method": "r²SCAN", "program": "dft", "energy_above_hull_meV_per_atom": 50, "magnetic_order": "none"}, "notes_on_the_results": {"notes": ["By Löwdin's projections in the DFT code, Ir1's d orbitals hold 8.16 electrons, and dxy + dx²−y² − (dxz + dyz)/2 − dz² is −0.08, with z along the axis of Vzz; Ir2's d orbitals hold 8.16 electrons, and dxy + dx²−y² − (dxz + dyz)/2 − dz² is +0.01, with z along the axis of Vzz; Ir3's d orbitals hold 8.20 electrons, and dxy + dx²−y² − (dxz + dyz)/2 − dz² is −0.01, with z along the axis of Vzz. These counts move charge from anions to cations, so they compare only between sites with like neighbours, and to about 0.03 electron. A positive imbalance makes Vzz more positive, but uneven p orbitals, which aren't counted, often outweigh it.", "The gradient at Ir1, Ir2 and Ir3 is less sure than the known error says.", "At Sc1, Sc2, Ga1, Ga2, Ga3, Ga4 and Ga5, a coarser mesh of k-points may change the gradient by up to a quarter, or by 0.04 × 10²¹ V/m² where it is small.", "Where the asymmetry is near 1, Vzz's sign and axis say little."]}, "run_times": {"this_property": ["r²SCAN single point with electric field gradients (20 atoms, 560 k-points): 4.0 min on 4 vCPUs (Intel Xeon).", "r²SCAN single point with electric field gradients on a coarser k-mesh as a check (20 atoms, 336 k-points): 4.5 min on 4 vCPUs (Intel Xeon).", "r²SCAN single point (20 atoms, 336 k-points): 71 s on 16 vCPUs (Intel Xeon).", "Together these used 53 vCPU-minutes."]}}